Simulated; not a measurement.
{"material": "A monolayer of NbOCl₂, of NbOI₂'s type, at −2% strain along x (with y held)", "series": ["A monolayer of NbOCl₂: the strain along x (with y held) changes"], "method": "Plane-wave PAW DFT in VASP, with static nuclei and a dipole correction, for a free-standing layer. It's relaxed in r²SCAN+rVV10 at 700 eV and 8×6 k-points, and everything is relaxed again in each of r²SCAN, PBEsol and LDA. The strain is from each method's own relaxed lattice (positive is tensile), and is held. No larger cell was tried, so an antipolar or other form could lie lower. HSE06 gives single points on the r²SCAN+rVV10 structures, at 450 eV and 6×4 k-points. Levels are generalised Kohn–Sham ones, on the mesh and the lines of symmetry, or for HSE06 on its mesh and at the main method's edges and valleys. Spin–orbit coupling is left out unless it's named, and starts with spin were tried in r²SCAN+rVV10. The layer's type of structure is assumed, and it may never have been made in that form. The polar form is tested by shaking it and relaxing it again without symmetry, in one cell. A reversal is the same in every cell, on the polar form's lattice. Its path is a climbing-image elastic band without symmetry, by way of the lowest of several forms that lie midway between the polarities. Any other of those that lies under that band's top gets a band too, and the lowest top, to within 1%, is the barrier. It's tested for a lower way beside it, by its curvatures or, if it's a midway form, by a shake. HSE06's barrier is only the highest of its energies at the summits and wells of r²SCAN+rVV10's path, and not its own saddle's. Real layers switch by nuclei and moving walls, so the barrier gives no coercive field or Curie temperature. The FFT grids are set by hand, so that compared runs share them, and VASP warns wherever one is under its accurate size.", "definitions": "The layer has metal–oxygen chains along x, which halogens bridge along y, in a rectangular cell of 8 atoms. Its polar shift is the metals' along x, from midway between their oxygens. The pairing is the difference between the long and short metal–metal distances along y. The polarisation is the dipole per area, from Berry phases on the straight way from no shift, and the effective charge is a metal's share of that dipole over the shift. The barrier is the top of the path over the polar form, with that form's lattice held.", "known_errors": ["Against measurements, r²SCAN+rVV10's mean absolute error, as a share of their mean, is 0.4% for lattice constants (16 values; 8% in changes between like cases, with 15 of 16 the right way; mark met); 21% for polar displacements in the types of NbOI₂ and CuInP₂S₆ (8 values, mostly too low; 33% in changes between like cases, with 5 of 5 the right way; mark missed); 5% for the metals' pairing in NbOI₂'s type (3 values, mostly too high; 16% in changes between like cases, with 3 of 3 the right way; mark met); and it's right on whether one cell is polar, antipolar or centred for 17 of 17 compounds (mark met). The marks are our own, and were set beforehand. Nearly all those measurements are of bulk crystals, and some at room temperature. They don't include the lattices of SnS, SnSe, GeS or GeSe, on which the methods differ far more.", "Polarisations and barriers weren't checked against measurements. In an early sample of these monolayers, r²SCAN+rVV10's barriers differ from the RPA's by 4.6% (4 cases, mostly above, and 8% at worst). A barrier depends steeply on the lattice. Repeats with other shakes and four times the search found no lower form, and moved the relaxed barriers by up to 0.2 meV a cell in SnS, GeSe and In₂Se₃, and 2.5 meV (0.9%) in CuInP₂S₆.", "In an early sample, Quantum ESPRESSO differs from VASP by 0.1% (2 cases, mostly below, and 0.8% at worst) in the polarisation, and 3.0% (2 cases, and 47% at worst) in the barrier. Each such percentage is the sum of the differences' sizes over the sum of the values'. A later case can differ by more than the sample's worst.", "Band edges and gaps weren't checked against measurements. These methods' gaps, HSE06's included, are usually under a free layer's quasiparticle gap."], "verdict": {"r²SCAN+rVV10": "It has no polar well along x. When shaken it falls by 0.8 meV a cell, to a form whose shift is 0.00 Å in size. So no barrier is given.", "r²SCAN": "The polar form is a local minimum.", "PBEsol": "It has no polar well along x. When shaken it falls by 3.2 meV a cell, to a form whose shift is 0.00 Å in size. So no barrier is given.", "LDA": "It has no polar well along x. When shaken it falls by 15.3 meV a cell, to a form whose shift is 0.00 Å in size. So no barrier is given.", "methods_agree_on_whether_it_has_a_stable_polar_form": "no"}, "form_relaxed_from_a_polar_start": {"r²SCAN+rVV10": {"lattice_A": [3.788, 6.68], "thickness_A": 3.91, "polar_shift_A": 0.0, "pairing_A": 0.833}, "r²SCAN": {"lattice_A": [3.803, 6.712], "thickness_A": 3.91, "polar_shift_A": 0.043, "pairing_A": 0.845}, "PBEsol": {"lattice_A": [3.791, 6.65], "thickness_A": 3.87, "polar_shift_A": 0.0, "pairing_A": 0.804}, "LDA": {"lattice_A": [3.745, 6.59], "thickness_A": 3.85, "polar_shift_A": 0.0, "pairing_A": 0.782}, "r²SCAN+rVV10_bonds_A": ["Nb: 2 O at 1.90, 2 Cl at 2.44, 2 Cl at 2.53"], "tension_along_x_and_y_N_per_m": {"r²SCAN+rVV10": [-2.75, -0.07], "r²SCAN": [-2.55, -0.1], "PBEsol": [-2.6, -0.07], "LDA": [-3.86, 0.04]}, "polarisation_pC_per_m": {"r²SCAN": 57.0}, "effective_charge_e": {"r²SCAN": 10.5}, "gap_eV": {"r²SCAN+rVV10": 1.055, "r²SCAN": 1.024, "PBEsol": 0.688, "PBEsol with spin–orbit coupling": 0.684, "LDA": 0.621, "HSE06": 1.801}, "valence_and_conduction_edges_against_the_vacuum_above_eV": {"r²SCAN+rVV10": [-6.361, -5.307], "r²SCAN": [-6.341, -5.317], "PBEsol": [-5.978, -5.29], "PBEsol with spin–orbit coupling": [-5.978, -5.294], "LDA": [-6.145, -5.524], "HSE06": [-6.84, -5.039]}, "their_places": {"r²SCAN+rVV10": ["0.58 of the way from X to S", "Y"], "PBEsol with spin–orbit coupling": ["S", "Γ"], "HSE06": ["0.58 of the way from X to S", "Y"]}}, "other_forms'_energies_on_that_lattice_meV_per_cell": {"with no polar shift": {"r²SCAN+rVV10": 0.0, "r²SCAN": 0.7, "PBEsol": 0.0, "LDA": 0.0}, "with the cell's two metals shifted opposite ways": {"r²SCAN+rVV10": "relaxes to no shift", "r²SCAN": "relaxes to no shift", "PBEsol": "relaxes to no shift", "LDA": "relaxes to no shift"}}, "reversal_with_the_lattice_held": {"barrier_meV_per_cell": {"r²SCAN": 0.7}, "route": {"r²SCAN": "By the form with no polar shift, which is its top to within 0.5 meV."}}, "r²SCAN+rVV10_structure_relaxed_from_a_polar_start": {"cell_A": [[3.7883, 0.0, 0.0], [0.0, 6.6802, 0.0], [0.0, 0.0, 18.0]], "fractional_positions": {"Nb": "0.0127 0.7812 0.5000; 0.0127 0.2188 0.5000", "O": "0.5127 0.7655 0.5000; 0.5127 0.2345 0.5000", "Cl": "0.0127 0.0000 0.6087; 0.0127 0.0000 0.3913; 0.0127 0.5000 0.5943; 0.0127 0.5000 0.4057"}}, "run_times": ["r²SCAN+rVV10 relaxation in VASP, 5 runs (8 atoms): 301 to 1,931 s each on 16 vCPUs (AMD EPYC).", "r²SCAN+rVV10 single point and bands in VASP (8 atoms): 525 s on 32 vCPUs (AMD EPYC).", "r²SCAN+rVV10 relaxation in VASP, 2 runs (8 atoms): 1,172 to 1,356 s each on 32 vCPUs (AMD EPYC).", "r²SCAN relaxation in VASP, 3 runs (8 atoms): 1,219 to 2,936 s each on 16 vCPUs (AMD EPYC).", "r²SCAN single point and bands in VASP (8 atoms): 377 s on 32 vCPUs (Intel Xeon).", "r²SCAN relaxation in VASP, 5 runs (8 atoms): 289 to 1,926 s each on 32 vCPUs (AMD EPYC, Intel Xeon).", "r²SCAN elastic band in VASP, 5 runs (8 atoms): 1,295 to 2,167 s each on 32 vCPUs (AMD EPYC, Intel Xeon).", "r²SCAN Berry phases in VASP (8 atoms): 985 s on 32 vCPUs (Intel Xeon).", "PBEsol relaxation in VASP, 5 runs (8 atoms): 146 to 1,399 s each on 16 vCPUs (AMD EPYC, Intel Xeon).", "PBEsol single point and bands in VASP (8 atoms): 417 s on 16 vCPUs (AMD EPYC).", "PBEsol single point and bands with spin–orbit coupling in VASP (8 atoms): 2,884 s on 32 vCPUs (AMD EPYC).", "LDA relaxation in VASP, 5 runs (8 atoms): 161 to 1,615 s each on 16 vCPUs (AMD EPYC).", "LDA single point and bands in VASP (8 atoms): 328 s on 16 vCPUs (AMD EPYC).", "HSE06 single point in VASP (8 atoms): 1,533 s on 32 vCPUs (AMD EPYC).", "r²SCAN+rVV10 single points with spin in VASP (8 atoms): 1,268 s on 16 vCPUs (AMD EPYC)."]}